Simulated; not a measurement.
{"formula": "Sc2HfRh3", "space_group": "P4/mmm", "property": "electric field gradients and quadrupole couplings", "method": {"name": "r²SCAN", "program": "dft", "known_error": "In our tests on 74 crystals, 83 quadrupole couplings of various elements lay typically 10% from the measured ones, and within 25% four times in five, though small ones can be far off."}, "notes": ["The gradients are for atoms at rest. Vzz is the tensor's principal value of largest size. A coupling is the size of eQVzz/h, for the isotope's tabulated quadrupole moment Q (Stone, IAEA, INDC(NDS)-0833, 2021). A site's number counts its element's sites in the structure's order.", "Spin–orbit coupling is left out, which can move the gradients at and beside Hf. In our tests it moved some heavy elements' by next to nothing, and Bi's in Bi₂Se₃ by over half."], "caution": "Some of these results are doubtful; see the notes after them.", "structure": {"cell": {"a": 3.234, "c": 9.684}, "sites": [["Sc", "2g", 0, 0, 0.3367], ["Hf", "1a", 0, 0, 0], ["Rh", "1d", 0.5, 0.5, 0.5], ["Rh", "2h", 0.5, 0.5, 0.1621]], "relaxed_in": "r²SCAN", "starting_structure": "a calculated one from the Alexandria database"}, "values": {"sites": {"Sc": {"Vzz_1e21_V_per_m2": -0.06, "asymmetry": 0.0, "Vzz_axis": "along c", "isotope": "45Sc", "quadrupole_coupling_size_MHz": 0.339, "highest_NQR_line_MHz": 0.073}, "Hf": {"Vzz_1e21_V_per_m2": 2.6, "asymmetry": 0.0, "isotope": "177Hf", "quadrupole_coupling_size_MHz": 212, "highest_NQR_line_MHz": 45.4}, "Rh1": {"Vzz_1e21_V_per_m2": 0.45, "asymmetry": 0.0}, "Rh2": {"Vzz_1e21_V_per_m2": -0.59, "asymmetry": 0.0}}}, "ground_state": {"method": "r²SCAN", "program": "dft", "energy_above_hull_meV_per_atom": 11, "magnetic_order": "none"}, "notes_on_the_results": {"notes": ["At Sc, a coarser mesh of k-points changes the gradient by 10%.", "At Hf, Rh1 and Rh2, a coarser mesh of k-points may change the gradient by up to a quarter, or by 0.04 × 10²¹ V/m² where it is small."]}, "run_times": {"this_property": ["r²SCAN single point with electric field gradients (6 atoms, 3,888 k-points): 10 s on 16 vCPUs (AMD EPYC).", "r²SCAN single point with electric field gradients (6 atoms, 1,800 k-points): 19 s on 4 vCPUs (AMD EPYC).", "Together these used 3.9 vCPU-minutes."]}}